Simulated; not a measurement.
{"formula": "Sr5As2OSe", "space_group": "Cmc2_1", "property": "electric field gradients and quadrupole couplings", "method": {"name": "r²SCAN+rVV10", "program": "dft", "known_error": "In our tests on 74 crystals, 83 quadrupole couplings of various elements lay typically 10% from the measured ones, and within 25% four times in five, though small ones can be far off."}, "notes": ["The gradients are for atoms at rest. Vzz is the tensor's principal value of largest size. A coupling is the size of eQVzz/h, for the isotope's tabulated quadrupole moment Q (Stone, IAEA, INDC(NDS)-0833, 2021). A site's number counts its element's sites in the structure's order.", "The remaining notes are on the crystal's structure and ground state.", "The gap in r²SCAN+rVV10 is typically 20 to 30% too narrow, by our tests."], "caution": "Some of these results are doubtful; see the notes after them.", "values": {"sites": {"Sr1": {"Vzz_1e21_V_per_m2": 4.21, "asymmetry": 0.16, "isotope": "87Sr", "quadrupole_coupling_size_MHz": 31.1, "highest_NQR_line_MHz": 5.16}, "Sr2": {"Vzz_1e21_V_per_m2": 5.43, "asymmetry": 0.21, "isotope": "87Sr", "quadrupole_coupling_size_MHz": 40.0, "highest_NQR_line_MHz": 6.64}, "Sr3": {"Vzz_1e21_V_per_m2": -1.85, "asymmetry": 0.2, "isotope": "87Sr", "quadrupole_coupling_size_MHz": 13.6, "highest_NQR_line_MHz": 2.26}, "Sr4": {"Vzz_1e21_V_per_m2": 5.91, "asymmetry": 0.14, "isotope": "87Sr", "quadrupole_coupling_size_MHz": 43.6, "highest_NQR_line_MHz": 7.26}, "Sr5": {"Vzz_1e21_V_per_m2": -12.8, "asymmetry": 0.35, "isotope": "87Sr", "quadrupole_coupling_size_MHz": 94.4, "highest_NQR_line_MHz": 15.6}, "As1": {"Vzz_1e21_V_per_m2": 4.91, "asymmetry": 0.61, "Vzz_axis": "towards a neighbouring Sr", "isotope": "75As", "quadrupole_coupling_size_MHz": 36.9, "highest_NQR_line_MHz": 19.5}, "As2": {"Vzz_1e21_V_per_m2": 2.8, "asymmetry": 0.32, "Vzz_axis": "towards a neighbouring Sr", "isotope": "75As", "quadrupole_coupling_size_MHz": 21.1, "highest_NQR_line_MHz": 10.7}, "O": {"Vzz_1e21_V_per_m2": 2.3, "asymmetry": 0.61, "isotope": "17O", "quadrupole_coupling_size_MHz": 1.43, "highest_NQR_line_MHz": 0.403}, "Se": {"Vzz_1e21_V_per_m2": -1.45, "asymmetry": 0.83}}}, "structure": {"cell": {"a": 4.488, "b": 17.719, "c": 12.851}, "sites": [["Sr", "4a", 0, 0.0185, 0], ["Sr", "4a", 0, 0.1431, 0.2419], ["Sr", "4a", 0, 0.1611, 0.6039], ["Sr", "4a", 0, 0.2162, 0.9247], ["Sr", "4a", 0, 0.4839, 0.2305], ["As", "4a", 0, 0.3572, 0.568], ["As", "4a", 0, 0.3953, 0.9257], ["O", "4a", 0, 0.0269, 0.6698], ["Se", "4a", 0, 0.3125, 0.2622]], "relaxed_in": "r²SCAN+rVV10", "starting_structure": "a calculated one from the Alexandria database"}, "ground_state": {"method": "r²SCAN+rVV10", "program": "dft", "energy_above_hull_meV_per_atom": 86, "magnetic_order": "none"}, "notes_on_the_results": {"notes": ["By Löwdin's projections, As1's p orbital along the axis of Vzz holds 1.34 electrons, and the two across it 1.38 each on average; As2's p orbital along the axis of Vzz holds 1.35 electrons, and the two across it 1.37 each on average. These counts move charge from anions to cations, so they compare only between sites with like neighbours, and to about 0.03 electron. In our tests an imbalance of under 0.2 electron followed the gradient poorly.", "Where the asymmetry is near 1, Vzz's sign and axis say little."]}, "run_times": {"this_property": ["r²SCAN+rVV10 single point with electric field gradients (18 atoms, 96 k-points): 24 s on 16 vCPUs (AMD EPYC).", "r²SCAN+rVV10 single point (18 atoms, 96 k-points): 35 s on 16 vCPUs (AMD EPYC).", "Together these used 16 vCPU-minutes."]}}